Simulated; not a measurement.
{"property": "migration barrier of a dopant or an impurity", "host": "Si3N4", "host_structure": "β-phase", "guest": "Be", "defect": "interstitial Be", "charge": 2, "unpaired_electrons": 0, "choice_of_charge": "Only this charge was tried. It needn't be the stable one at a given Fermi level.", "definition": "The highest point of the lowest path that was found on which the guest can travel without end in at least one direction, counted from the defect's lowest form (a form is a relaxed local minimum), at a fixed charge and spin. As for diffusion in equilibrium, the path needn't pass through that form, though a guest that starts there has to get out of it first. The guest may take a host atom's site while that atom stays beside it (within 3.3 Å for the lowest form, unless the path has a lower one, and about 4.3 Å on the way, or 0.3 Å more in the larger cell). It leaves out the energy to form the defect, and any trapping at others.", "method": "Plane-wave PAW DFT in our DFT code, on the host's r²SCAN lattice, with the supercell fixed and all atoms free. Forms were relaxed from many starts and joined by climbing-image elastic bands, in r²SCAN at 420 eV, in 126 sites with one mean-value k-point. The search then went on from its low forms and hops in 280 sites with the Γ point. In all it took 94 relaxations and 64 bands in r²SCAN. r²SCAN's barrier is from single points on the deciding structures, at 520 eV with one mean-value k-point. HSE06's adds to each of those the change from r²SCAN to HSE06 in the 126-site cell, where both relaxed the forms and the bands. HSE06 had no search of its own. The barrier has no spin polarisation. Single points at 420 eV, with the searches' k-points, then tested the lowest form and the highest saddle against r²SCAN's triplet and, if that lay under 2.5 eV above, against a start with opposite spins. Warnings about magnetism can come from those. A charged cell has a uniform background, and no correction, which would nearly cancel in a barrier. There is no zero-point, thermal, spin–orbit or added dispersion term.", "known_errors": "Against measured barriers of interstitials, r²SCAN missed 13 in covalent semiconductors, mostly silicon, by 0.11 eV on average (at worst 0.75 too low); 5 of H, Li and He in TiO₂, SnO₂ and In₂O₃ by 0.42 eV on average (at worst 1.15 too low); and 10 loosely measured ones, most in nitrides, by 0.43 eV on average (at worst 1.15 too low). HSE06 did about as well. None was of a halogen or in HfO₂, ZrO₂ or Al₂O₃, and a measured barrier can include trapping or be along a harder direction. The search can miss a lower form or path. A second one, with other random starts and twice the effort, moved 3 of 97 barriers by over 0.1 eV. VASP, on the same structures, came within 0.02 eV of 18 r²SCAN barriers of closed-shell defects in hosts with a gap, on average, and 0.11 at worst.", "migration_barrier_eV": {"r2SCAN": 0.32, "HSE06": 0.42}, "r2SCAN_barrier_is_for_travel": "along [0 0 1]", "directions": {"about": "These are r²SCAN's as relaxed, and those by extent count from form A. Directions and planes are in the conventional cell, and stand for their equivalents, which together may span more dimensions than one path does. All but the lowest had a lighter search, and so are upper bounds.", "r2SCAN_barriers_by_extent_of_travel_eV": {"along [0 0 1]": 0.32, "in all three dimensions": 1.18}}, "path": {"about": "Structures and energies here are r²SCAN's as relaxed, before the final single points, and energies count from form A. A letter stands for all of a form's copies by symmetry, and a hop may be taken either way. Up to five of the lowest forms are listed, with those on the path. Other atoms than those named may lie well off their sites.", "forms": {"A": {"r2SCAN_energy_eV": 0.0, "is": "Be between the sites. Nearest to the guest are 3 N at 1.59 to 1.67 Å."}, "B": {"r2SCAN_energy_eV": 0.17, "is": "Be between the sites. Nearest to the guest are 3 N at 1.75 to 1.90 Å."}, "C": {"r2SCAN_energy_eV": 0.31, "is": "Be between the sites. Nearest to the guest are 1 N at 1.58 Å and 2 N at 1.83 Å."}}, "hops": [{"hop": 1, "between": ["B", "B"], "largest_moves": "Be by 1.0 Å", "r2SCAN_energies_along_it_eV": [0.17, 0.24, 0.32, 0.23, 0.17], "is_the_highest": true}, {"hop": 2, "between": ["B", "B"], "largest_moves": "Be by 0.9 Å", "r2SCAN_energies_along_it_eV": [0.17, 0.22, 0.23, 0.22, 0.17]}], "a_sequence_of_hops_that_repeats": [1, 2], "at_the_highest_saddle": "Nearest to the guest are 2 N at 1.75 to 1.76 Å.", "r2SCAN_top_of_the_lowest_path_found_that_passes_through_A_as_relaxed_eV": 1.18}, "r2SCAN_as_relaxed_by_sites_in_the_supercell_eV": {"126": 0.23, "280": 0.32, "126, for the larger cell's form and saddle": 0.23}, "structures": {"about": "The cells are the host's r²SCAN ones. The atoms are those within 4.5 Å of the guest, in Å from it, as r²SCAN relaxed them. The saddle needn't lie beside the lowest form.", "space_group": "P6_3/m (176)", "conventional_cell_ang": [[7.605, 0.0, 0.0], [-3.803, 6.587, 0.0], [0.0, 0.0, 2.906]], "supercell_ang": [[0.0, 0.0, 14.528], [15.211, 0.0, 0.0], [-7.606, 13.173, 0.0]], "lowest_form": ["Be 0.00 0.00 0.00", "N 0.68 -0.33 -1.41", "N 0.68 -0.33 1.41", "N -1.57 -0.54 0.00", "Si -0.94 -1.15 -1.58", "Si -0.94 -1.15 1.58", "Si 0.98 1.48 -1.51", "Si 0.98 1.48 1.51", "N 1.75 1.86 0.00", "N -0.63 2.09 -1.44", "N -0.63 2.09 1.45", "Si 2.14 -1.41 -1.46", "Si 2.14 -1.41 1.46", "Si -1.48 2.58 0.00", "N 2.10 -2.33 0.00", "N -0.70 -2.81 -1.47", "N -0.70 -2.81 1.47", "Si -3.28 0.16 0.00", "N -1.72 -0.59 -2.95", "N -1.72 -0.59 2.95", "N -3.04 1.86 0.00", "N 3.50 -0.36 -1.45", "N 3.50 -0.36 1.45", "Si -0.66 -3.76 0.00", "N 1.78 1.87 -2.94", "N 1.78 1.87 2.94", "Si -1.49 2.53 -2.92", "Si -1.49 2.53 2.92", "N 2.11 -2.33 -2.90", "N 2.11 -2.33 2.90", "Si 3.19 2.89 0.00", "N -4.04 -0.40 -1.44", "N -4.04 -0.40 1.44", "Si 4.34 0.12 0.00", "N 0.73 -0.35 -4.33", "N 0.73 -0.35 4.33", "Si -3.31 0.14 -2.92", "Si -3.31 0.14 2.93"], "highest_saddle": ["Be 0.00 0.00 0.00", "N -1.60 -0.16 0.69", "N -0.37 1.57 -0.71", "Si -2.00 0.80 -0.80", "N -0.69 -2.16 -0.72", "N 1.85 1.43 0.71", "Si 0.36 2.35 0.76", "Si -1.63 -1.96 0.74", "N -0.44 1.82 2.19", "N -1.87 -0.16 -2.21", "Si -1.84 0.80 2.21", "N 1.59 -2.52 0.73", "N 2.94 -0.61 -0.73", "Si 2.81 1.12 -0.75", "Si 0.39 2.26 -2.21", "Si 0.84 -3.07 -0.74", "N -0.78 -2.35 2.18", "N 1.96 1.56 -2.19", "Si -1.63 -1.89 -2.21", "Si 3.04 -1.55 0.73", "Si 2.78 1.10 2.19", "N 1.62 -2.56 -2.20", "N 2.98 -0.61 2.18", "N -3.29 1.85 -0.72", "Si 0.81 -3.07 2.19", "N -1.80 -0.18 3.62", "Si 3.02 -1.55 -2.20", "N -0.44 1.77 -3.64", "N 0.58 4.02 0.70", "N -3.22 -2.57 0.71", "Si -1.87 0.78 -3.67", "N -3.23 1.80 2.14", "Si 0.37 2.30 3.66", "N -0.78 -2.33 -3.64", "N 1.94 1.57 3.63", "Si -1.63 -1.91 3.64"]}, "warnings_in_any_run_including_those_set_aside": {"cutoff_below_recommended": "The cutoff of 420 eV is below the recommended 500 eV.", "neb_end_point": "The last end point is at least 0.804 eV higher than another geometry on the same side of the energy maximum, so the barrier from this end point is underestimated."}, "run_times": ["a first look at one charge, with several r²SCAN relaxations side by side, in our DFT code (127 atoms): 182 s on 16 vCPUs (AMD EPYC).", "a stretch of the search, which is many r²SCAN relaxations and elastic bands, in our DFT code, 2 runs (127 to 281 atoms): 981 to 5,330 s each on 16 vCPUs (AMD EPYC).", "r²SCAN single point, in our DFT code, 2 runs (127 atoms): 21 s each on 16 vCPUs (AMD EPYC).", "r²SCAN single point, at the higher cutoff and on the finer mesh, in our DFT code, 4 runs (281 atoms): 43 to 60 s each on 16 vCPUs (AMD EPYC).", "relaxations in r²SCAN and then in HSE06, in our DFT code, 2 runs (127 atoms): 79 to 82 s each on 16 vCPUs (AMD EPYC).", "elastic bands in r²SCAN and then in HSE06, with their ends' relaxations, in our DFT code, 2 runs (127 atoms): 274 to 282 s each on 16 vCPUs (AMD EPYC).", "HSE06 single point, in our DFT code (127 atoms): 57 s on 16 vCPUs (AMD EPYC).", "r²SCAN single points that test a closed shell against spin-polarised states, in our DFT code, 3 runs (127 to 281 atoms): 52 to 115 s each on 16 vCPUs (AMD EPYC)."]}